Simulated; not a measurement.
{"material": "amorphous Ta₈₀Ge₂₀ oxide", "family": "optical oxide films and glasses", "design": {"base": "Ta", "second": "Ge", "second_percent": 20, "third": null, "third_percent": 0, "fourth": null, "fourth_percent": 0}, "nominal_atomic_percent": {"Ge": 5.88, "O": 70.59, "Ta": 23.53}, "method": "One cell of this glass, which learned potentials quenched from the melt and DFT then relaxed. One cell's values scatter about the glass's. Springs kept the hot anions from pairing. So fast a quench leaves more disorder than a real glass has, and the composition may really crystallise or unmix. VASP then calculated the cells in r²SCAN+rVV10 at one k-point, without spin. A learned potential proposes how the ions follow a strain or a field, and directions in which it slides are pinned. That can leave one cell's modulus a fifth too high. The moduli are Voigt's averages, an upper bound. Neighbours are counted within 1.32 times the cation's usual distance to its three nearest anions, and their means are over the cations. The mean bond length averages each kind of bond's median. The formation energy is from the elements' crystals and molecules, with no correction. The electrons' responses are plain r²SCAN's. The spectrum is of independent electrons on a finer mesh, with the empty bands raised by HSE06's shift. Tauc's line is fitted where α is 30,000 to 200,000 per cm, and no gap is given where it ends well below the cells' lowest transitions. The index is at 633 nm, from ε∞ in a finite field, with that spectrum's dispersion.", "check_against_measurements": {"summary": "Against measurements on dense films and bulk glasses of oxides and oxynitrides, this method's mean error, and its root-mean-square error in a change, were: density 1% low and 5% (45 cases); Young's modulus 18% low and 21% (29 cases); index 1% high and 3% (34 cases); dielectric constant κ 3% low and 37% (76 cases); Tauc gap 13% low and 23% (31 cases, and 1 with no value). Over amorphous materials of all sorts, they were 1% high and 2% for 50 bond lengths, and 1% high and 13% for 53 coordination numbers. No formation energy or thermal conductivity was compared.", "properties": {"density": {"bar": "met", "least_change_taken_as_resolved": "12%"}, "Young's modulus": {"bar": "missed, with an error in a change of 21% (23% among films), against a bar of 11% and 64% for predicting no change", "least_change_taken_as_resolved": "26%"}, "refractive index": {"bar": "missed, with an error in a change of 4.1% among films, against a bar of 3.5% and 19% for predicting no change", "least_change_taken_as_resolved": "7%"}, "dielectric constant κ": {"bar": "missed, with an error in a change of 37% (45% among films), against a bar of 15% and 90% for predicting no change", "least_change_taken_as_resolved": "57%"}, "Tauc gap": {"bar": "missed, with an error in a change of 23%, against a bar of 9% and 39% for predicting no change", "least_change_taken_as_resolved": "26%"}, "mean bond length": {"bar": "missed, with an error in a change of 2.7% among films, against a bar of 2% and 22% for predicting no change", "least_change_taken_as_resolved": "4%"}, "mean coordination number": {"bar": "missed, with an error in a change of 13% (15% among films), against a bar of 10% and 69% for predicting no change", "least_change_taken_as_resolved": "17%"}}}, "atoms_in_the_cell": {"Ge": 6, "O": 72, "Ta": 24}, "density_g_per_cm3": 7.281, "youngs_modulus_gpa": 108.507, "mean_coordination": 5.6, "mean_bond_length_angstrom": 1.942, "formation_energy_ev_per_atom": -2.798, "bulk_modulus_gpa": 73.247, "shear_modulus_gpa": 43.296, "failures": [], "structure_from_the_learned_potential": {"cubic_cell_side_angstrom": 11.247, "positions_angstrom": {"Ge": [[7.365, 2.019, 7.476], [9.756, 7.608, 8.22], [8.562, 5.461, 10.044], [10.376, 1.61, 10.482], [0.694, 11.17, 4.598], [1.979, 3.079, 10.149]], "O": [[1.258, 3.358, 2.701], [7.805, 10.85, 4.981], [8.447, 6.914, 9.094], [5.705, 10.781, 1.685], [3.18, 1.051, 2.327], [7.625, 0.632, 8.556], [3.564, 8.752, 2.874], [6.717, 8.399, 1.404], [1.87, 1.26, 4.661], [8.904, 2.553, 10.708], [10.479, 0.848, 8.903], [7.368, 8.982, 8.25], [3.941, 4.075, 2.953], [8.77, 2.993, 7.336], [6.657, 3.954, 2.065], [9.756, 7.676, 3.935], [10.228, 9.121, 9.043], [7.177, 8.201, 5.394], [10.447, 0.127, 0.221], [1.78, 0.453, 8.259], [2.845, 3.531, 5.654], [5.552, 4.326, 5.183], [0.451, 0.311, 6.31], [0.942, 9.497, 4.192], [3.65, 1.107, 6.691], [4.651, 4.76, 7.833], [3.632, 9.579, 8.809], [4.825, 7.691, 7.691], [4.573, 1.951, 4.365], [5.919, 10.389, 6.826], [1.861, 3.026, 8.333], [4.49, 6.368, 4.577], [2.783, 6.5, 6.37], [7.844, 5.95, 0.367], [8.925, 9.143, 0.022], [0.27, 7.631, 10.882], [7.648, 1.668, 2.655], [6.209, 2.694, 11.017], [0.99, 10.153, 9.954], [1.187, 9.089, 7.455], [1.6, 7.01, 3.938], [6.595, 1.677, 5.966], [11.083, 6.485, 8.151], [9.227, 7.989, 6.607], [8.494, 10.46, 2.385], [2.26, 6.981, 9.029], [5.978, 2.431, 8.501], [10.245, 5.183, 10.317], [3.217, 10.246, 0.498], [9.467, 3.523, 1.763], [0.291, 2.84, 10.787], [0.222, 2.969, 6.316], [8.941, 5.362, 6.093], [2.291, 1.407, 10.791], [5.195, 5.43, 10.805], [1.738, 4.81, 10.63], [5.555, 7.863, 10.32], [5.214, 6.343, 2.091], [9.547, 10.435, 6.962], [10.607, 0.388, 3.598], [4.621, 10.718, 4.173], [7.312, 4.5, 9.351], [0.081, 9.106, 1.669], [6.419, 10.259, 10.334], [3.301, 8.969, 5.825], [10.454, 4.584, 4.196], [9.117, 2.257, 4.756], [11.204, 6.243, 2.083], [4.555, 0.571, 9.688], [7.536, 0.749, 0.35], [3.766, 3.321, 10.063], [7.344, 5.915, 3.844]], "Ta": [[5.656, 4.934, 3.311], [0.15, 7.912, 3.099], [10.774, 9.491, 11.108], [5.084, 0.515, 5.676], [9.807, 3.573, 5.828], [7.452, 10.026, 0.871], [8.424, 6.822, 5.025], [7.867, 9.634, 6.551], [4.037, 10.568, 2.284], [3.033, 2.516, 3.537], [4.01, 4.958, 6.11], [8.73, 0.579, 3.729], [3.245, 7.781, 4.449], [0.671, 6.153, 9.876], [10.976, 4.376, 2.468], [5.362, 4.065, 9.55], [7.766, 2.671, 1.062], [0.0, 10.576, 8.022], [2.797, 11.052, 10.081], [5.559, 8.95, 8.826], [6.357, 0.956, 9.984], [2.807, 8.085, 7.636], [1.835, 1.855, 6.875], [6.158, 6.761, 0.534]]}}, "structure_relaxed_by_dft": {"cubic_cell_side_angstrom": 11.059, "positions_angstrom": {"Ge": [[7.305, 2.06, 6.952], [9.371, 7.341, 8.35], [8.428, 5.612, 10.715], [10.12, 1.515, 9.981], [0.508, 0.096, 4.403], [1.937, 3.088, 9.767]], "O": [[1.291, 3.448, 2.404], [7.132, 10.828, 5.027], [8.133, 6.552, 9.277], [5.509, 10.884, 1.471], [2.668, 1.121, 1.954], [7.513, 0.453, 7.825], [3.167, 8.812, 2.382], [6.274, 8.522, 1.742], [1.62, 1.488, 4.435], [8.436, 2.041, 9.942], [10.136, 0.563, 8.535], [7.139, 8.71, 8.146], [4.09, 3.845, 2.882], [8.316, 3.514, 7.096], [6.626, 4.049, 1.952], [9.887, 7.834, 3.966], [9.995, 8.881, 8.972], [7.191, 8.285, 5.154], [10.368, 0.268, 0.161], [1.697, 0.519, 8.046], [3.048, 3.247, 5.404], [5.737, 4.101, 5.024], [0.431, 0.355, 6.137], [1.023, 9.543, 4.156], [3.392, 0.68, 6.206], [5.032, 4.583, 7.723], [3.335, 9.384, 8.519], [4.741, 7.554, 7.858], [4.295, 1.094, 3.712], [5.541, 10.025, 6.815], [2.185, 3.094, 7.969], [4.565, 6.161, 4.731], [2.796, 5.924, 6.606], [7.487, 6.511, 0.832], [8.855, 8.968, 0.321], [0.423, 7.597, 10.903], [7.497, 1.883, 2.766], [5.902, 2.351, 10.823], [0.998, 9.986, 9.682], [1.141, 8.693, 7.232], [2.059, 7.092, 3.825], [5.878, 1.753, 5.951], [10.646, 6.111, 8.457], [8.856, 7.651, 6.728], [8.219, 10.216, 2.661], [2.233, 6.745, 9.036], [6.267, 2.455, 8.44], [10.089, 5.33, 0.145], [3.176, 10.249, 0.366], [9.409, 3.116, 1.202], [0.107, 2.868, 9.8], [0.202, 3.011, 6.227], [9.424, 5.456, 5.696], [2.331, 1.515, 10.428], [5.273, 5.585, 10.537], [1.616, 4.586, 10.743], [5.069, 8.225, 10.446], [4.792, 6.482, 2.346], [9.495, 10.031, 6.533], [10.212, 0.688, 3.526], [4.7, 9.742, 3.99], [7.447, 4.185, 10.493], [0.257, 9.174, 1.703], [6.791, 10.077, 10.101], [3.336, 8.411, 5.673], [9.93, 3.856, 3.684], [8.606, 1.875, 5.4], [0.063, 6.132, 2.398], [4.801, 0.135, 9.284], [7.574, 0.742, 0.554], [3.751, 3.503, 9.895], [7.37, 5.932, 3.785]], "Ta": [[5.687, 4.93, 3.352], [0.52, 7.926, 3.093], [10.657, 9.427, 10.993], [4.989, 0.176, 5.407], [9.632, 3.58, 5.638], [7.316, 9.891, 1.042], [8.511, 6.935, 4.876], [7.668, 9.552, 6.562], [3.892, 10.634, 2.221], [2.861, 2.472, 3.231], [4.13, 4.702, 6.085], [8.324, 0.665, 3.819], [3.818, 7.876, 3.969], [0.754, 6.084, 9.947], [10.736, 4.296, 2.045], [5.438, 3.958, 9.542], [7.576, 2.702, 0.909], [0.081, 10.226, 7.742], [2.811, 10.896, 9.753], [5.336, 9.145, 8.774], [6.726, 0.907, 9.689], [2.845, 7.709, 7.444], [1.846, 1.83, 6.59], [5.66, 6.992, 0.692]]}}, "run_times": ["melt and quench on the learned potential PET-MAD-S 1.6 (with VASP's single points, to correct its pressure), 6 runs (102 atoms): 5,708 to 9,887 s each on 4 vCPUs (AMD EPYC, Intel Xeon).", "r²SCAN+rVV10 relaxation in VASP, 6 runs (102 atoms): 984 to 4,924 s each on 16 vCPUs (AMD EPYC).", "r²SCAN response to a field in VASP, 4 runs (102 atoms): 1,387 to 3,845 s each on 16 vCPUs (AMD EPYC).", "r²SCAN+rVV10 force constants in VASP, 4 runs (102 atoms): 869 to 1,437 s each on 16 vCPUs (AMD EPYC, Intel Xeon).", "r²SCAN+rVV10 elastic constants in VASP, 6 runs (102 atoms): 1,395 to 2,685 s each on 16 vCPUs (AMD EPYC, Intel Xeon).", "HSE06 levels in VASP, 4 runs (102 atoms): 336 to 405 s each on 16 vCPUs (AMD EPYC).", "r²SCAN optical spectrum in VASP, 4 runs (102 atoms): 515 to 1,138 s each on 16 vCPUs (AMD EPYC, Intel Xeon)."]}